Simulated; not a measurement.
{"series": "Ti(CH3)Cl* → TiCl* + CH3* on Al₃Ti(110)", "what_changes": "the layer that covers the face", "about": "These values are gathered from the members' own records, and the series may have further members that aren't given here. A pair of members is compared in the methods that have both. The methods disagree on it if two put it in opposite orders, each by more than any stated margin, and it's otherwise too close to tell if one is within that margin. Signs are counted likewise. A percentage is null where the mean size is within the margin. Agreement between methods doesn't show that they're right.", "quantities": [{"quantity": "the top above the reactants, in eV", "methods_and_checks": ["Plane-wave PAW DFT. rev-vdW-DF2 made the structures and vibrations, from starts that learned potentials proposed, and r²SCAN+rVV10, optB88-vdW and RPBE are single points on those structures. optB88-vdW is close kin to rev-vdW-DF2, so their agreement shows little. RPBE has no dispersion, so it binds large fragments too weakly, to the slab and to each other. A star marks what is adsorbed. Energies are electronic, with no zero-point energy unless they say so. PET-MAD ran with D3 dispersion. A covered cell keeps its whole layer, and no barrier to getting through that is counted. Against 15 barriers of small molecules on Ru, Rh, Ir and NiAl, derived from measurements (three are those of functionals that match molecular beams, one of them RPBE), the mean absolute error was 0.41 eV (46% of the mean size) in rev-vdW-DF2, 0.50 (55%) in r²SCAN+rVV10, 0.35 (39%) in optB88-vdW and 0.16 (18%) in RPBE. On average rev-vdW-DF2 put the 7 from the gas 0.56 eV (77%) too low, the 5 splittings on the surface 0.29 eV (31%) too low and the 3 recombinations 0.28 eV (22%) too high. In rev-vdW-DF2, 29 differences between them of over 0.2 eV (0.87 on average) were 58% off, and 86% had the right sign. So rev-vdW-DF2 missed our pass mark (0.2 eV and 25%, with differences under 50% off and 85% right in sign). RPBE met it. Trends between faces are barely tested. No measured case had a halogen, a precursor or a large ligand, or was on Mo or a silicide. That check is of clean faces. Among spectators only two values were checked, water's binding among O on Ru and CO's barrier to burning among O on Rh (with 0.44 of a layer, against the measured 0.5), and the mean absolute error was 0.18 eV (20% of the mean size) in rev-vdW-DF2, 0.33 (37%) in r²SCAN+rVV10, 0.18 (21%) in optB88-vdW and 0.27 (30%) in RPBE. These are too few for a pass."], "members": [{"member": "none", "rev-vdW-DF2": 0.89, "r²SCAN+rVV10": 0.8, "optB88-vdW": 0.84, "RPBE": 0.62}, {"member": "Al(CH3)*, 8 in the cell, or 5.7 a nm²", "note": "Its own record lists doubts. ", "rev-vdW-DF2": 0.69, "r²SCAN+rVV10": 0.74, "optB88-vdW": 0.68, "RPBE": 0.7}], "agreement": {"margin": 0.05, "all methods but RPBE": {"on_each_member's_sign": {"agree": 2, "disagree": 0}, "on_each_pair's_order": {"agree": 1, "disagree": 0}}, "all methods": {"on_each_member's_sign": {"agree": 2, "disagree": 0}, "on_each_pair's_order": {"agree": 0, "disagree": 1}}, "r²SCAN+rVV10 against rev-vdW-DF2": {"on_each_member's_sign": {"agree": 2, "disagree": 0}, "on_each_pair's_order": {"agree": 1, "disagree": 0}, "mean_difference": -0.02, "mean_absolute_difference_as_percent_of_the_mean_size": 8.9, "mean_absolute_difference_in_changes_between_members_as_percent_of_their_mean_size": 70.0}, "optB88-vdW against rev-vdW-DF2": {"on_each_member's_sign": {"agree": 2, "disagree": 0}, "on_each_pair's_order": {"agree": 1, "disagree": 0}, "mean_difference": -0.03, "mean_absolute_difference_as_percent_of_the_mean_size": 3.8, "mean_absolute_difference_in_changes_between_members_as_percent_of_their_mean_size": 20.0}, "RPBE against rev-vdW-DF2": {"on_each_member's_sign": {"agree": 2, "disagree": 0}, "on_each_pair's_order": {"agree": 0, "disagree": 1}, "mean_difference": -0.13, "mean_absolute_difference_as_percent_of_the_mean_size": 17.7, "mean_absolute_difference_in_changes_between_members_as_percent_of_their_mean_size": 140.0}}}]}